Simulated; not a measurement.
{"formula": "Te", "space_group": "P3_121", "property": "the gap in a hybrid that is tuned to an exact condition in this crystal", "method": {"name": "an optimally tuned hybrid, starting from the crystal as relaxed in r²SCAN+rVV10", "program": "Our DFT code; Quantum ESPRESSO 7.5 and the patched development version 8.0dev_s227 for the tuning; Wannier90 4.0.3", "run_in": "an optimally tuned hybrid", "in_general": "It is a PBE-based variant of Wing et al.'s hybrid (arXiv:2012.03278). Exact exchange has a share 1/ε∞ at long range. At short range it is tuned until removing an electron from a valence Wannier function costs its level's depth. Elements beyond Ni bring spin–orbit coupling. On 16 simple solids' measured cells, ours missed measured gaps by 0.13 eV on average, 0.4 at worst, allowing for omitted zero-point motion. Quantum ESPRESSO gives the energies, Wannier90 the function, pydefect the images' term and our DFT code the bands. Our own scripts find the share and the function's level and spread, and take spin–orbit coupling and off-mesh edges from a simpler hybrid."}, "notes": ["The crystal as relaxed in r²SCAN+rVV10 was calculated, with no atom moved, in a hybrid based on PBE whose share of exact exchange changes smoothly with the distance between electrons, from one value to another, and is half-way at 1.3 Å. That distance, set by a range parameter of 0.2 per bohr, is held fixed. Quantum ESPRESSO and Wannier90 tuned the share, and our DFT code gave the bands.", "The share at short range was tuned on a Wannier function of the topmost isolated valence bands (2 per formula unit), the one whose mean level was highest in a first trial. Its centre is at Te, and its spread is 5.05 Å²."], "caution": "Some of these results are doubtful; see the notes after them.", "structure": {"cell": {"a": 4.466, "c": 5.949}, "sites": [["Te", "3a", 0.2649, 0, "1/3"]], "relaxed_in": "r²SCAN+rVV10", "starting_structure": "a measured one from the Crystallography Open Database"}, "values": {"band_gap_by_the_optimally_tuned_hybrid_in_eV": null, "excess_of_the_least_direct_gap_over_the_band_gap_by_the_optimally_tuned_hybrid_in_eV": null, "tuned_share_of_exact_exchange_at_short_range_in_%": 17.7, "spread_of_the_Wannier_function_that_it's_tuned_on_in_Å²": 5.05}, "notes_on_the_results": {"notes": ["At long range the share is 3.0%, the inverse of the electronic permittivity, which by perturbation theory in r²SCAN is 32.8, the mean of the principal values 27.2, 27.2 and 44.0. One share is a rough description of screening that differs so much by direction.", "In exact theory, taking an electron out of the highest filled level costs just that level's depth. A solid's bands are too spread out to show whether a hybrid obeys this, so it is asked of the function. In a cell of 24 atoms, with 0.07 eV added for the hole's periodic images, taking the electron out cost 0.01 eV more than the depth at a share of 17%, and 0.04 eV less than the depth at a share of 21%. A straight line through those gives the tuned share, 17.7%. An error of a tenth in the images' term would move that by 0.5 points.", "Band gap in the tuned hybrid, without spin–orbit coupling: 0.41 eV, indirect, from a point near k = (0.33, 0.33, 0.47) to H. At their nearest, the two edges' k-points lie 0.03 Å⁻¹ apart. The least direct gap is 0.44 eV, at H. Here k is in the reciprocal axes of the conventional cell.", "The gap with the coupling isn't given. The coupling leaves r²SCAN with a gap of only 0.14 eV, so this calculation can't rule out that it inverts the bands, which this hybrid would misjudge."]}, "run_times": {"this_calculation": ["Our DFT code, r²SCAN DFPT permittivity and Born charges with their ground state (3 atoms, 525 k-points, 972-point k-mesh for the density and further k-points of its own for the field's response): 2.1 min on 4 vCPUs (Intel Xeon 6975P-C).", "pydefect, image-charge correction: 3 s on 4 vCPUs (AMD EPYC).", "Our DFT code, PBE-based global hybrid single point (3 atoms, 144 k-points): 16 s on 16 vCPUs (AMD EPYC).", "Our DFT code, PBE-based global hybrid single point with band energies (3 atoms, 144 k-points, bands at 3 k-points): 28 s on 16 vCPUs (AMD EPYC).", "Our DFT code, range-separated hybrid single point (3 atoms, 144 k-points): 9 s on 16 vCPUs (AMD EPYC).", "Our DFT code, r²SCAN+SOC single point with band energies (3 atoms, 144 k-points, with a search for the band edges over many further k-points): 16 s on 4 vCPUs (Intel Xeon 6975P-C)."]}}